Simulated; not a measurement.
{"formula": "C12H12N6O8", "space_group": "P2_1/c", "property": "band gap", "method": {"name": "HSE06, without phonons or spin–orbit coupling, but for the values that name the coupling", "program": "dft", "known_error": ""}, "notes": ["Coordinates of k are in the reciprocal axes of the conventional cell."], "values": {"band_gap_eV": 3.49, "gap_type": "indirect", "valence_top_at": "zone-boundary point k = (0.5, 0, 0)", "conduction_bottom_at": "zone-boundary point k = (0.5, 0.5, −0.5)", "least_direct_gap_eV": 3.53, "least_direct_gap_at": "zone-boundary point k = (0.5, 0.5, 0)", "band_gap_with_spin_orbit_eV": 3.49}, "structure": {"cell": {"a": 5.175, "b": 6.324, "c": 21.667, "beta": 99.14}, "sites": [["C", "4e", 0.0546, 0.2311, 0.3337], ["C", "4e", 0.1376, 0.5769, 0.3837], ["C", "4e", 0.3149, 0.8687, 0.8376], ["C", "4e", 0.3248, 0.0065, 0.5401], ["C", "4e", 0.3675, 0.1814, 0.506], ["C", "4e", 0.3955, 0.0496, 0.8004], ["H", "4e", 0.135, 0.6438, 0.5984], ["H", "4e", 0.1896, 0.0075, 0.5735], ["H", "4e", 0.2094, 0.7452, 0.3044], ["H", "4e", 0.2717, 0.1689, 0.0109], ["H", "4e", 0.2962, 0.1528, 0.2696], ["H", "4e", 0.4879, 0.7148, 0.3607], ["O", "4e", 0.0677, 0.5655, 0.1711], ["O", "4e", 0.0933, 0.6986, 0.4244], ["O", "4e", 0.4126, 0.656, 0.5647], ["O", "4e", 0.4172, 0.5426, 0.7277], ["N", "4e", 0.0156, 0.1159, 0.8763], ["N", "4e", 0.246, 0.2275, 0.7978], ["N", "4e", 0.4564, 0.6761, 0.0341]], "relaxed_in": "r²SCAN+rVV10", "starting_structure": "a measured one from the Crystallography Open Database"}, "ground_state": {"method": "r²SCAN+rVV10", "program": "dft", "energy_above_hull_meV_per_atom": 236, "band_gap_eV": 2.69, "magnetic_order": "none"}, "notes_on_the_results": {"notes": ["Spin–orbit coupling doesn't change the gap in r²SCAN on this structure, and so is taken not to change HSE06's.", "The remaining notes are on the crystal's structure and ground state.", "Its volume ends 7% smaller than in the measured structure from which it began. The calculation leaves out thermal and zero-point expansion."]}, "run_times": {"this_property": ["HSE06 single point with band energies (76 atoms, 18 k-points, bands at 7 k-points): 48 s on 32 vCPUs (Intel Xeon).", "r²SCAN single point, 2 runs (76 atoms): 30 s (18 k-points) and 34 s (60 k-points) on 16 vCPUs (Intel Xeon).", "r²SCAN single point with band energies, 3 runs (76 atoms, 18 k-points): from 21 s (bands at 20 k-points) to 68 s (bands at 48 k-points) on 16 vCPUs (Intel Xeon), summing to 2.3 min.", "r²SCAN+SOC single point with band energies (76 atoms, 18 k-points, with a search for the band edges over many further k-points): 24 s on 16 vCPUs (AMD EPYC).", "Together these used 86 vCPU-minutes.", "Of these, the runs added for a study of the band edges with spin–orbit coupling (methods run: r²SCAN, r²SCAN+SOC) used 61 vCPU-minutes.", "A calculation may also rest on runs that weren't added for it."]}}